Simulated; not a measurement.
{"formula": "BaMgCdBi2", "space_group": "P3m1", "property": "Bader charges", "method": {"name": "r²SCAN+rVV10, with Bader's analysis of the density", "program": "our DFT code", "known_error": "In our tests on over 100 crystals, our DFT code's and VASP's mean charges of an element differed by 0.01 e in the median, and by about 0.3 e at most, in perchlorates, where our DFT code's match a calculation with all the electrons."}, "notes": ["Sites are numbered by element in the order of the structure's list, and are given only where an element's atoms differ by 0.05 e or more.", "A Bader charge is not an oxidation state: in a salt it's usually smaller, and in an alloy it also counts how the atoms share the space.", "Our own script averages the atoms' charges, and gives any maximum of the density on a bond between two like atoms of a non-metal or metalloid to those atoms.", "The values leave out spin–orbit coupling.", "The remaining notes are on the crystal's structure and ground state.", "Without spin–orbit coupling, the gap in r²SCAN+rVV10 of a compound of Pb, Bi or Po can be far wider than the real one, as it is in PbTe and Bi₂Te₃.", "With spin–orbit coupling a gap in r²SCAN+rVV10 is usually too narrow, so it needn't be nearer the real one than the gap without."], "values": {"mean_charges_e": {"Ba": 1.29, "Mg": 1.52, "Cd": 0.21, "Bi": -1.51}, "charges_of_unlike_sites_e": {"Bi1": -1.19, "Bi2": -1.84}, "mean_basin_volumes_Å3": {"Ba": 29.8, "Mg": 8.7, "Cd": 27.3, "Bi": 51.6}}, "structure": {"cell": {"a": 4.873, "c": 8.225}, "sites": [["Ba", "1a", 0, 0, 0], ["Mg", "1b", "1/3", "2/3", 0.3793], ["Cd", "1c", "2/3", "1/3", 0.6262], ["Bi", "1b", "1/3", "2/3", 0.7408], ["Bi", "1c", "2/3", "1/3", 0.2625]], "relaxed_in": "r²SCAN+rVV10", "starting_structure": "a calculated one from the Open Quantum Materials Database"}, "ground_state": {"method": "r²SCAN+rVV10", "program": "our DFT code", "energy_above_hull_meV_per_atom": 0, "magnetic_order": "none"}, "run_times": {"this_property": ["Our DFT code, r²SCAN+rVV10 single point with Bader charges (5 atoms, 288 k-points): 25 s on 4 vCPUs (Intel Xeon)."]}}